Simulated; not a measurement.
{"material": "monolayer WSSe (Se side down) on HfN(100)", "family": "contacts to monolayer semiconductors", "design": {"channel": "Se-down-WSSe", "contact": "HfN", "face": null}, "system": "monolayer WSSe (Se side down) on HfN(100)", "channel": "WSSe (Se side down)", "contact": "HfN", "contact_structure": "rock salt", "contact_face": "(100)", "method": "One unstrained sheet on a slab of the contact, relaxed in r²SCAN+rVV10 by our DFT code, with 0.1 eV of Gaussian smearing, from a structure that the learned potential PET-MAD had chosen and relaxed. The free sheet's HSE06 band edges, with spin–orbit shifts from r²SCAN in VASP, are placed by the electrostatic potential at the sheet's innermost atoms. The values are the cells' weighted mean.", "check_against_measurements": {"summary": "Against published spectra of 18 monolayers on clean conductors (such as those of Bruix et al.), hole barriers were 0.20 eV off (root mean square, and 0.64 at worst), and the change from one channel to another 0.13 eV off, while three monolayer transistors' electron barriers (Xing et al. and Liu et al.) were 0.16 to 0.63 eV under the calculated ones. The change from one contact to another is much less sure: in those spectra it was 0.23 eV off, no better than predicting no change (0.20), and in devices, mostly of thicker flakes that were calculated as one sheet, it was 0.34 eV off against 0.42, a gain that rests on one laboratory's series, with only 5 of 14 large calculated changes measured at half their size or more. One more measured contact gave no result, as its relaxation didn't settle. A later comparison, with one spectrum each of MoSSe, WSSe, PtTe₂, phosphorene, arsenene and PbI₂ (such as that of Sakano et al.), was worse: their hole barriers were 0.38 eV off (0.73 for phosphorene), and a change of channel 0.41 eV, against 0.73 for predicting none. Beyond those, only the dichalcogenides of Mo and W, PtSe₂, InSe and GaSe were compared. The other properties, the metallic compounds and most of the other contacts weren't.", "properties": {"electron barrier": {"bar": "missed, with an error of 0.23 eV in a change of contact in spectra, against 0.20 for predicting no change, though it met the bar in devices and, over all the spectra, for a change of channel", "least_change_taken_as_resolved": "0.45 eV"}, "hole barrier": {"bar": "missed, with an error of 0.23 eV in a change of contact in spectra, against 0.20 for predicting no change, though it met the bar in devices and, over all the spectra, for a change of channel", "least_change_taken_as_resolved": "0.45 eV"}}, "failed": {"a barrier's change between two contacts, against spectra": "an error in a change of 0.23 eV, against a bar of 0.40 and 0.20 for predicting no change, though it beat that against devices"}}, "limits": "This is an ideal, clean and static contact to an undoped sheet, unlike a metal that is evaporated straight onto one. The free sheet's edges are moved rigidly, which leaves out the contact's screening of the gap and the mixing of their states. Barriers read from transistors can be far lower. Only pure Fe, Co and Ni have spin, and no charge density wave is looked for. The sheet can shift one thin slab's work function by up to about 0.3 eV.", "notes": ["its edges are moved with the potential at its middle, so once carriers enter a band that lies on one side, the barriers can be off by about 0.3 eV"], "caution": "Some of these results are doubtful; see the notes after them.", "definitions": "The electron barrier is the sheet's conduction edge less the Fermi level, and the hole barrier the Fermi level less its valence edge. The spacing is between the two facing planes of atoms. The work of separation parts the two without letting either relax.", "free_sheet": {"structure": "Janus 2H", "lattice_A": [3.233, 3.233], "ionisation_energy_eV": 5.216, "electron_affinity_eV": 3.286}, "values": {"electron_barrier_eV": 0.349, "hole_barrier_eV": 1.581, "work_function_of_slab_underside_eV": 2.236, "vacuum_level_change_on_adding_sheet_eV": 2.139, "rigid_work_of_separation_J_per_m2": 0.989, "spacing_between_outer_planes_A": 2.974}, "cells": [{"contact_thickness": "4 planes", "contact_strains": [0.0127, 0.0023], "area_A2": 72.42, "weight": 0.5, "values": {"electron_barrier_eV": 0.378, "hole_barrier_eV": 1.552, "work_function_of_slab_underside_eV": 2.21, "vacuum_level_change_on_adding_sheet_eV": 2.195, "rigid_work_of_separation_J_per_m2": 1.022, "spacing_between_outer_planes_A": 2.966}, "largest_force_eV_per_A": 0.026, "structure_from_learned_potential": {"cell_A": [[3.233, 0.0, 0.0], [0.0, 22.399, 0.0], [0.0, 0.0, 27.315]], "symbols": ["W", "S", "Se", "W", "S", "Se", "W", "S", "Se", "W", "S", "Se", "W", "S", "Se", "W", "S", "Se", "W", "S", "Se", "W", "S", "Se", "Hf", "Hf", "Hf", "Hf", "Hf", "Hf", "Hf", "N", "N", "N", "N", "N", "N", "N", "Hf", "Hf", "Hf", "Hf", "Hf", "Hf", "Hf", "N", "N", "N", "N", "N", "N", "N", "Hf", "Hf", "Hf", "Hf", "Hf", "Hf", "Hf", "N", "N", "N", "N", "N", "N", "N", "Hf", "Hf", "Hf", "Hf", "Hf", "Hf", "Hf", "N", "N", "N", "N", "N", "N", "N"], "positions_A": [[2.364, 12.113, 18.764], [2.374, 14.04, 20.221], [2.391, 13.885, 16.988], [3.992, 14.896, 18.631], [3.976, 16.842, 20.06], [3.953, 16.651, 16.822], [2.357, 17.686, 18.468], [2.382, 19.612, 19.938], [2.407, 19.497, 16.717], [4.002, 20.507, 18.378], [3.975, 22.391, 19.902], [3.952, 22.384, 16.682], [2.355, 23.339, 18.371], [2.381, 25.166, 19.957], [2.407, 25.274, 16.734], [4.002, 26.163, 18.455], [3.976, 27.935, 20.101], [3.955, 28.128, 16.862], [2.354, 28.95, 18.615], [2.371, 30.736, 20.258], [2.385, 30.892, 17.028], [3.991, 31.734, 18.76], [3.983, 33.59, 20.315], [3.971, 33.589, 17.076], [-0.036, 19.208, 13.802], [0.033, 16.015, 13.805], [-0.012, 12.808, 13.795], [-0.011, 9.592, 13.794], [0.036, 6.382, 13.805], [-0.039, 3.186, 13.803], [0.036, -0.002, 13.803], [1.617, 20.805, 13.794], [1.627, 17.612, 13.81], [1.614, 14.412, 13.831], [1.623, 11.199, 13.843], [1.617, 7.986, 13.839], [1.625, 4.784, 13.821], [1.616, 1.593, 13.8], [1.616, 20.799, 11.55], [1.616, 17.599, 11.55], [1.616, 14.399, 11.55], [1.616, 11.199, 11.55], [1.616, 8.0, 11.55], [1.616, 4.8, 11.55], [1.616, 1.6, 11.55], [0.0, 0.0, 11.668], [0.0, 19.199, 11.668], [0.0, 15.999, 11.668], [0.0, 12.799, 11.668], [0.0, 9.6, 11.668], [0.0, 6.4, 11.668], [0.0, 3.2, 11.668], [0.0, 0.0, 9.362], [0.0, 19.199, 9.362], [0.0, 15.999, 9.362], [0.0, 12.799, 9.362], [0.0, 9.6, 9.362], [0.0, 6.4, 9.362], [0.0, 3.2, 9.362], [1.616, 1.6, 9.278], [1.616, 20.799, 9.278], [1.616, 17.599, 9.278], [1.616, 14.399, 9.278], [1.616, 11.199, 9.278], [1.616, 8.0, 9.278], [1.616, 4.8, 9.278], [1.616, 1.6, 7.176], [1.616, 20.799, 7.176], [1.616, 17.599, 7.176], [1.616, 14.399, 7.176], [1.616, 11.199, 7.176], [1.616, 8.0, 7.176], [1.616, 4.8, 7.176], [0.0, 3.2, 7.0], [0.0, 0.0, 7.0], [0.0, 19.199, 7.0], [0.0, 15.999, 7.0], [0.0, 12.799, 7.0], [0.0, 9.6, 7.0], [0.0, 6.4, 7.0]]}, "structure_after_dft": {"cell_A": [[3.233, 0.0, 0.0], [0.0, 22.399, 0.0], [0.0, 0.0, 27.315]], "symbols": ["W", "S", "Se", "W", "S", "Se", "W", "S", "Se", "W", "S", "Se", "W", "S", "Se", "W", "S", "Se", "W", "S", "Se", "W", "S", "Se", "Hf", "Hf", "Hf", "Hf", "Hf", "Hf", "Hf", "N", "N", "N", "N", "N", "N", "N", "Hf", "Hf", "Hf", "Hf", "Hf", "Hf", "Hf", "N", "N", "N", "N", "N", "N", "N", "Hf", "Hf", "Hf", "Hf", "Hf", "Hf", "Hf", "N", "N", "N", "N", "N", "N", "N", "Hf", "Hf", "Hf", "Hf", "Hf", "Hf", "Hf", "N", "N", "N", "N", "N", "N", "N"], "positions_A": [[2.375, 12.125, 18.689], [2.387, 14.047, 20.144], [2.404, 13.894, 16.89], [4.003, 14.905, 18.565], [3.985, 16.844, 19.993], [3.96, 16.661, 16.738], [2.37, 17.694, 18.419], [2.398, 19.613, 19.889], [2.426, 19.508, 16.65], [4.014, 20.514, 18.348], [3.985, 22.397, 19.863], [3.96, 22.392, 16.635], [2.37, 23.348, 18.349], [2.396, 25.18, 19.918], [2.422, 25.277, 16.683], [4.011, 26.175, 18.429], [3.985, 27.959, 20.049], [3.962, 28.13, 16.796], [2.369, 28.964, 18.569], [2.388, 30.758, 20.188], [2.404, 30.898, 16.937], [4.005, 31.743, 18.692], [3.991, 33.603, 20.232], [3.979, 33.598, 16.981], [-0.036, 19.212, 13.835], [0.031, 16.019, 13.837], [-0.009, 12.81, 13.824], [-0.018, 9.59, 13.82], [0.033, 6.38, 13.832], [-0.037, 3.187, 13.833], [0.032, 0.001, 13.831], [1.613, 20.805, 13.8], [1.62, 17.613, 13.806], [1.614, 14.41, 13.819], [1.62, 11.199, 13.832], [1.612, 7.987, 13.827], [1.62, 4.784, 13.818], [1.614, 1.591, 13.805], [1.616, 20.799, 11.562], [1.616, 17.599, 11.562], [1.616, 14.399, 11.562], [1.616, 11.199, 11.562], [1.616, 8.0, 11.562], [1.616, 4.8, 11.562], [1.616, 1.6, 11.562], [0.0, 0.0, 11.698], [0.0, 19.199, 11.698], [0.0, 15.999, 11.698], [0.0, 12.799, 11.698], [0.0, 9.6, 11.698], [0.0, 6.4, 11.698], [0.0, 3.2, 11.698], [0.0, 0.0, 9.409], [0.0, 19.199, 9.409], [0.0, 15.999, 9.409], [0.0, 12.799, 9.409], [0.0, 9.6, 9.409], [0.0, 6.4, 9.409], [0.0, 3.2, 9.409], [1.616, 1.6, 9.302], [1.616, 20.799, 9.302], [1.616, 17.599, 9.302], [1.616, 14.399, 9.302], [1.616, 11.199, 9.302], [1.616, 8.0, 9.302], [1.616, 4.8, 9.302], [1.616, 1.6, 7.219], [1.616, 20.799, 7.219], [1.616, 17.599, 7.219], [1.616, 14.399, 7.219], [1.616, 11.199, 7.219], [1.616, 8.0, 7.219], [1.616, 4.8, 7.219], [0.0, 3.2, 7.068], [0.0, 0.0, 7.068], [0.0, 19.199, 7.068], [0.0, 15.999, 7.068], [0.0, 12.799, 7.068], [0.0, 9.6, 7.068], [0.0, 6.4, 7.068]]}}, {"contact_thickness": "5 planes", "contact_strains": [0.0127, 0.0023], "area_A2": 72.42, "weight": 0.5, "values": {"electron_barrier_eV": 0.32, "hole_barrier_eV": 1.61, "work_function_of_slab_underside_eV": 2.263, "vacuum_level_change_on_adding_sheet_eV": 2.083, "rigid_work_of_separation_J_per_m2": 0.956, "spacing_between_outer_planes_A": 2.983}, "largest_force_eV_per_A": 0.015, "structure_from_learned_potential": {"cell_A": [[3.233, 0.0, 0.0], [0.0, 22.399, 0.0], [0.0, 0.0, 29.594]], "symbols": ["W", "S", "Se", "W", "S", "Se", "W", "S", "Se", "W", "S", "Se", "W", "S", "Se", "W", "S", "Se", "W", "S", "Se", "W", "S", "Se", "Hf", "Hf", "Hf", "Hf", "Hf", "Hf", "Hf", "N", "N", "N", "N", "N", "N", "N", "Hf", "Hf", "Hf", "Hf", "Hf", "Hf", "Hf", "N", "N", "N", "N", "N", "N", "N", "Hf", "Hf", "Hf", "Hf", "Hf", "Hf", "Hf", "N", "N", "N", "N", "N", "N", "N", "Hf", "Hf", "Hf", "Hf", "Hf", "Hf", "Hf", "N", "N", "N", "N", "N", "N", "N", "Hf", "Hf", "Hf", "Hf", "Hf", "Hf", "Hf", "N", "N", "N", "N", "N", "N", "N"], "positions_A": [[2.347, 20.907, 20.748], [2.374, 22.838, 22.212], [2.401, 22.713, 18.991], [3.994, 23.728, 20.65], [3.966, 25.616, 22.17], [3.942, 25.6, 18.95], [2.345, 26.56, 20.637], [2.371, 28.392, 22.217], [2.398, 28.492, 18.996], [3.992, 29.386, 20.714], [3.961, 31.159, 22.36], [3.939, 31.354, 19.121], [2.338, 32.175, 20.875], [2.357, 33.955, 22.525], [2.371, 34.124, 19.297], [3.976, 34.959, 21.032], [3.967, 36.809, 22.594], [3.956, 36.82, 19.355], [2.35, 37.736, 21.047], [2.362, 39.662, 22.506], [2.378, 39.51, 19.275], [3.98, 40.52, 20.917], [3.965, 42.467, 22.342], [3.942, 42.269, 19.104], [0.035, 19.216, 16.073], [-0.011, 16.007, 16.06], [-0.014, 12.791, 16.059], [0.039, 9.582, 16.073], [-0.043, 6.388, 16.071], [0.04, 3.199, 16.071], [-0.04, 0.01, 16.07], [1.627, 20.814, 16.09], [1.614, 17.612, 16.113], [1.624, 14.399, 16.125], [1.616, 11.185, 16.119], [1.625, 7.984, 16.099], [1.615, 4.794, 16.074], [1.617, 1.608, 16.071], [1.616, 20.799, 13.837], [1.616, 17.599, 13.837], [1.616, 14.399, 13.837], [1.616, 11.199, 13.837], [1.616, 8.0, 13.837], [1.616, 4.8, 13.837], [1.616, 1.6, 13.837], [0.0, 0.0, 13.91], [0.0, 19.199, 13.91], [0.0, 15.999, 13.91], [0.0, 12.799, 13.91], [0.0, 9.6, 13.91], [0.0, 6.4, 13.91], [0.0, 3.2, 13.91], [0.0, 0.0, 11.607], [0.0, 19.199, 11.607], [0.0, 15.999, 11.607], [0.0, 12.799, 11.607], [0.0, 9.6, 11.607], [0.0, 6.4, 11.607], [0.0, 3.2, 11.607], [1.616, 1.6, 11.587], [1.616, 20.799, 11.587], [1.616, 17.599, 11.587], [1.616, 14.399, 11.587], [1.616, 11.199, 11.587], [1.616, 8.0, 11.587], [1.616, 4.8, 11.587], [1.616, 1.6, 9.351], [1.616, 20.799, 9.351], [1.616, 17.599, 9.351], [1.616, 14.399, 9.351], [1.616, 11.199, 9.351], [1.616, 8.0, 9.351], [1.616, 4.8, 9.351], [0.0, 3.2, 9.331], [0.0, 0.0, 9.331], [0.0, 19.199, 9.331], [0.0, 15.999, 9.331], [0.0, 12.799, 9.331], [0.0, 9.6, 9.331], [0.0, 6.4, 9.331], [0.0, 3.2, 7.194], [0.0, 0.0, 7.194], [0.0, 19.199, 7.194], [0.0, 15.999, 7.194], [0.0, 12.799, 7.194], [0.0, 9.6, 7.194], [0.0, 6.4, 7.194], [1.616, 4.8, 7.0], [1.616, 1.6, 7.0], [1.616, 20.799, 7.0], [1.616, 17.599, 7.0], [1.616, 14.399, 7.0], [1.616, 11.199, 7.0], [1.616, 8.0, 7.0]]}, "structure_after_dft": {"cell_A": [[3.233, 0.0, 0.0], [0.0, 22.399, 0.0], [0.0, 0.0, 29.594]], "symbols": ["W", "S", "Se", "W", "S", "Se", "W", "S", "Se", "W", "S", "Se", "W", "S", "Se", "W", "S", "Se", "W", "S", "Se", "W", "S", "Se", "Hf", "Hf", "Hf", "Hf", "Hf", "Hf", "Hf", "N", "N", "N", "N", "N", "N", "N", "Hf", "Hf", "Hf", "Hf", "Hf", "Hf", "Hf", "N", "N", "N", "N", "N", "N", "N", "Hf", "Hf", "Hf", "Hf", "Hf", "Hf", "Hf", "N", "N", "N", "N", "N", "N", "N", "Hf", "Hf", "Hf", "Hf", "Hf", "Hf", "Hf", "N", "N", "N", "N", "N", "N", "N", "Hf", "Hf", "Hf", "Hf", "Hf", "Hf", "Hf", "N", "N", "N", "N", "N", "N", "N"], "positions_A": [[2.361, 20.913, 20.71], [2.394, 22.842, 22.164], [2.423, 22.715, 18.931], [4.011, 23.734, 20.616], [3.974, 25.618, 22.125], [3.948, 25.606, 18.9], [2.358, 26.564, 20.606], [2.39, 28.395, 22.178], [2.418, 28.499, 18.949], [4.008, 29.396, 20.691], [3.978, 31.17, 22.321], [3.956, 31.357, 19.07], [2.36, 32.182, 20.844], [2.38, 33.965, 22.477], [2.393, 34.127, 19.232], [3.997, 34.963, 20.988], [3.984, 36.814, 22.541], [3.975, 36.827, 19.294], [2.368, 37.743, 21.003], [2.379, 39.666, 22.458], [2.394, 39.516, 19.211], [3.994, 40.526, 20.878], [3.976, 42.473, 22.293], [3.953, 42.27, 19.043], [0.031, 19.219, 16.079], [-0.008, 16.007, 16.066], [-0.017, 12.79, 16.064], [0.036, 9.581, 16.077], [-0.044, 6.388, 16.077], [0.041, 3.203, 16.076], [-0.042, 0.014, 16.079], [1.618, 20.813, 16.111], [1.616, 17.611, 16.124], [1.618, 14.399, 16.136], [1.613, 11.187, 16.13], [1.62, 7.983, 16.119], [1.613, 4.79, 16.105], [1.614, 1.606, 16.101], [1.616, 20.799, 13.87], [1.616, 17.599, 13.87], [1.616, 14.399, 13.87], [1.616, 11.199, 13.87], [1.616, 8.0, 13.87], [1.616, 4.8, 13.87], [1.616, 1.6, 13.87], [0.0, 0.0, 13.891], [0.0, 19.199, 13.891], [0.0, 15.999, 13.891], [0.0, 12.799, 13.891], [0.0, 9.6, 13.891], [0.0, 6.4, 13.891], [0.0, 3.2, 13.891], [0.0, 0.0, 11.616], [0.0, 19.199, 11.616], [0.0, 15.999, 11.616], [0.0, 12.799, 11.616], [0.0, 9.6, 11.616], [0.0, 6.4, 11.616], [0.0, 3.2, 11.616], [1.616, 1.6, 11.623], [1.616, 20.799, 11.623], [1.616, 17.599, 11.623], [1.616, 14.399, 11.623], [1.616, 11.199, 11.623], [1.616, 8.0, 11.623], [1.616, 4.8, 11.623], [1.616, 1.6, 9.375], [1.616, 20.799, 9.375], [1.616, 17.599, 9.375], [1.616, 14.399, 9.375], [1.616, 11.199, 9.375], [1.616, 8.0, 9.375], [1.616, 4.8, 9.375], [0.0, 3.2, 9.373], [0.0, 0.0, 9.373], [0.0, 19.199, 9.373], [0.0, 15.999, 9.373], [0.0, 12.799, 9.373], [0.0, 9.6, 9.373], [0.0, 6.4, 9.373], [0.0, 3.2, 7.234], [0.0, 0.0, 7.234], [0.0, 19.199, 7.234], [0.0, 15.999, 7.234], [0.0, 12.799, 7.234], [0.0, 9.6, 7.234], [0.0, 6.4, 7.234], [1.616, 4.8, 7.046], [1.616, 1.6, 7.046], [1.616, 20.799, 7.046], [1.616, 17.599, 7.046], [1.616, 14.399, 7.046], [1.616, 11.199, 7.046], [1.616, 8.0, 7.046]]}}], "notes_on_the_results": {"notes": ["the sheet is polar, so its ionisation energy and affinity are those of the side that faces the contact; on the free sheet's far side the vacuum level differs from that side's by +0.71 eV, in r²SCAN", "some of the sheet's atoms lie about a bond's length from the contact's, so mixed states may lie in its gap"]}, "run_times": ["starting structure from the learned potential PET-MAD, 2 runs (80 to 94 atoms): 50 to 65 s each on 16 vCPUs (AMD EPYC).", "r²SCAN+rVV10 relaxation in our DFT code, 2 runs (80 to 94 atoms): 1,813 to 2,700 s each on 16 vCPUs (Intel Xeon).", "r²SCAN+rVV10 single point in our DFT code, 2 runs (80 to 94 atoms): 137 to 203 s each on 60 vCPUs (AMD EPYC).", "r²SCAN+rVV10 single points on the whole and its two parts in our DFT code, 2 runs (80 to 94 atoms): 414 to 909 s each on 16 vCPUs (AMD EPYC, Intel Xeon)."]}